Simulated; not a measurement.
{"formula": "FePd6Zn2", "space_group": "P4_2/mnm", "property": "magnetic ground state among collinear orders", "method": {"name": "r²SCAN", "program": "dft", "known_error": "On metals of V to Ni other than oxides and halides in our tests, it told rightly whether a magnet has a net moment or is an antiferromagnet in 82 of 96, made strong magnets' net moments 14% too large on average, and gave moments to 13 of 22 that have no magnetic order. Its competing phases and elements may have used any of our builds. Put on one zero, their energies agreed within 0.13 meV per atom in nine of ten, but about one magnetic run in fifty ended in another state."}, "notes": ["The moments are spins alone, and a site's is that within a sphere whose radius is about 0.4 of its atom's shortest bond.", "A label such as Pd1 counts that element's sites, in the structure's order.", "Moments that are too large can reverse the polarisation's sign, as they do in iron.", "r²SCAN puts the magnetic metals Cr, Fe and Co too low in energy beside many of their compounds, so one that has been made can seem unstable, most of all where that element is among its competing phases.", "In our tests r²SCAN made most magnetic metals' net moments too large, a few by over half. A weak moment can be several times too large, and even a large one may not be real."], "caution": "Some of these results are doubtful; see the notes after them.", "values": {"magnetic_order": "ferromagnetic", "kind_of_order_is_decided_in_this_method": false, "net_moment_μB_per_formula_unit": 4.19, "magnetisation_T": 0.38, "site_moments_μB": {"Fe": 3.48, "Pd1": 0.19, "Pd2": 0.11}, "spin_polarisation_at_fermi_level_percent": -12, "list_of_orders": [{"order": "spins opposed in none of the Fe–Fe pairs at 4.07 Å and all at 5.98 Å", "energy_meV_per_magnetic_atom": -5.7}, {"order": "parallel spins", "energy_meV_per_magnetic_atom": 0}, {"order": "spins opposed in none of the Fe–Fe pairs at 4.07 Å and 1/4 at 5.98 Å", "energy_meV_per_magnetic_atom": 8.6}, {"order": "spins opposed in none of the Fe–Fe pairs at 4.07 Å and half at 5.98 Å", "energy_meV_per_magnetic_atom": 25}, {"order": "spins opposed in all of the Fe–Fe pairs at 4.07 Å and half at 5.98 Å", "energy_meV_per_magnetic_atom": 71}]}, "structure": {"cell": {"a": 7.957, "c": 4.068}, "sites": [["Fe", "2a", 0, 0, 0], ["Pd", "4f", 0.366, 0.366, 0], ["Pd", "8i", 0.0217, 0.3233, 0], ["Zn", "4g", 0.3063, 0.6937, 0]], "relaxed_in": "r²SCAN", "starting_structure": "a calculated one from the Alexandria database"}, "ground_state": {"method": "r²SCAN", "program": "dft", "energy_above_hull_meV_per_atom": 6}, "notes_on_the_results": {"notes": ["By their coarse meshes of k-points, the list's energies can be several meV off.", "The polarisation is averaged over about 0.1 eV, and is negative since it favours the minority spin.", "The magnetic order is undecided, since the lowest states are too close to rank with confidence. One of them has opposed spins and no net moment, and the values are for another.", "This is the lowest state found from six collinear starts. The list's distances and energies, per Fe, are from rougher runs with fewer k-points, on the structure relaxed from parallel spins. With the full k-points, and relaxed only where that promised a gain, the best other state lies 3.2 meV per Fe higher. The list leaves out the state without moments, which lies at +2329."]}}